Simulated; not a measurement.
{"formula": "EuInI3", "space_group": "Cmcm", "property": "magnetic ordering temperature, exchange couplings and magnons", "method": {"name": "r²SCAN+U (U = 5.4 eV on Eu) linear response, with a classical Monte Carlo", "program": "The DFT code and UppASD 6.0.2", "known_error": "It gave 0.5 to 2.9 times the measured one, and came within a quarter for none."}, "notes": ["These values belong to the calculated collinear order, which may well not be the real one, and another order would have others.", "The spins are turned slightly, with all the electrons free to relax, and the energy is mapped on E = −Σ J e·e over pairs of unit vectors, so a positive J favours parallel spins.", "The model leaves out anisotropy, which can hold a collinear order against a small gain.", "The Curie–Weiss temperature is much rougher than an ordering temperature, and can have the wrong sign where couplings compete.", "A coupling's neighbours are the number of such pairs that an atom of its first site has, on average.", "With the same couplings, quantum spins S would have mean-field and Curie–Weiss temperatures (S + 1)/S times as large as these classical ones.", "The model leaves out the spins' dipolar energy, which matters where they order at a few kelvin.", "With a U the couplings and magnons may still be too strong. Classical spins order too low, which can hide that in the temperature.", "The values leave out spin–orbit coupling.", "The remaining notes are on the crystal's structure and ground state.", "r²SCAN can make the volume of a compound of divalent Eu 5% too small.", "r²SCAN puts europium's filled 4f states too high, so the real gap may be much wider than r²SCAN's.", "With spin–orbit coupling a gap in r²SCAN+rVV10 is usually too narrow, so it needn't be nearer the real one than the gap without.", "r²SCAN+rVV10 can choose the wrong magnetic order, or give one to a crystal that really has none."], "caution": "Some of these results are doubtful; see the notes after them.", "values": {"curie_temperature_K": null, "mean_field_temperature_K": null, "curie_weiss_temperature_K": 0.97, "model_keeps_the_order": false, "magnon_bandwidth_meV": null, "mean_spins_with_what_they_induce_μB": {"Eu": 7.0}, "chief_couplings": [{"pair": "Eu–Eu", "distance_Å": 4.65, "neighbours": 2, "J_meV": 0.22}, {"pair": "Eu–Eu", "distance_Å": 5.88, "neighbours": 2, "J_meV": -0.08}, {"pair": "Eu–Eu", "distance_Å": 10.23, "neighbours": 4, "J_meV": -0.02}]}, "structure": {"cell": {"a": 4.648, "b": 14.97, "c": 11.763}, "sites": [["Eu", "4a", 0, 0, 0], ["In", "4c", 0, 0.2514, 0.25], ["I", "4c", 0, 0.9163, 0.25], ["I", "8f", 0, 0.3576, 0.5591]], "relaxed_in": "r²SCAN+rVV10", "starting_structure": "a calculated one, made by putting other elements into a structure from the Materials Project or the Crystallography Open Database and relaxing it with the learned potential PET-OMat"}, "ground_state": {"method": "r²SCAN+rVV10", "program": "dft", "energy_above_hull_meV_per_atom": 20, "magnetic_order": "ferromagnetic", "kind_of_order_is_decided_in_this_method": false}, "notes_on_the_results": {"notes": ["Europium's couplings are weak, so they can be sensitive to the PAW data, to the U, and to the orbitals on which that acts, which here are orthogonalised pseudo-atomic ones.", "In this calculation it is an insulator.", "All of one atom's couplings add up to: Eu +0.25 meV. The model fades them out between 7 and 14 Å, and each sum is of the faded ones, though the chief couplings are given whole.", "Cooled in UppASD, the model ends in another collinear order, 0.19 meV per spin below this order. That gain is 60.6% of the cooled state's energy. In that state the Eu–Eu pairs at 5.88 Å that are parallel in this order have a mean cosine of −1.00, and the Eu–Eu pairs at 10.23 Å that are parallel in this order have a mean cosine of −1.00.", "In a classical Monte Carlo (UppASD) the cooled state orders at 1.3 K, against 2.5 K in mean field. Since that state isn't the collinear order that was calculated, neither of its temperatures is given as a value. Couplings from small turns may not hold so far from the calculated order, so they suggest only that turning some spins would lower it.", "The response is on a k-mesh of 81 points, with a smearing of 0.05 eV.", "The remaining notes are on the crystal's structure and ground state.", "The magnetic order is undecided, since the lowest states are too close to rank with confidence.", "The gap depends on the order: in r²SCAN+rVV10 and on the same k-points, another state, with opposed spins and no net moment, has a gap that is 0.10 eV wider."]}, "run_times": {"this_property": ["r²SCAN+U single point (10 atoms, 48 k-points, spin-polarised, light settings): 21 s on 4 vCPUs (Intel Xeon).", "r²SCAN+U single point with exchange couplings (10 atoms, 81 k-points, spin-polarised): 2.6 min on 8 vCPUs (AMD EPYC).", "UppASD, classical Heisenberg Monte Carlo temperature scan with the model's ground state (2 spins and 50 couplings per cell, supercells of some thousands of spins): 3.2 min on 2 vCPUs (AMD EPYC).", "Together these used 29 vCPU-minutes."]}}